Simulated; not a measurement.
{"formula": "Ba2YCu3O6", "space_group": "P4/mmm", "property": "refractive index and optical absorption", "method": {"name": "r²SCAN by independent particles, moved to HSE06's gap, without excitons, local fields, phonons or spin–orbit coupling", "program": "dft", "known_error": "We have no test on magnets, and in our tests on 54 other crystals with direct gaps over 1.2 eV, it missed the refractive index measured below the gap by 3% on average."}, "notes": ["The onsets share the error of HSE06's gap. In our tests on nine magnetic oxides of copper, HSE06's gap was always wider than the measured one, by 1.4 eV on average.", "The remaining notes are on the crystal's structure and ground state.", "r²SCAN can choose the wrong magnetic order, or give one to a crystal that really has none."], "caution": "Some of these results are doubtful; see the notes after them.", "structure": {"cell": {"a": 3.841, "c": 11.934}, "sites": [["Ba", "2g", 0, 0, 0.3057], ["Y", "1a", 0, 0, 0], ["Cu", "1d", 0.5, 0.5, 0.5], ["Cu", "2h", 0.5, 0.5, 0.1346], ["O", "2h", 0.5, 0.5, 0.3495], ["O", "4i", 0, 0.5, 0.1203]], "relaxed_in": "r²SCAN", "starting_structure": "a calculated one from the Materials Project"}, "values": {"refractive_index_at_long_wavelengths": 2.18, "electronic_permittivity": 4.77, "refractive_index_at_589_nm": 2.31, "refractive_index_at_589_nm_by_polarisation": {"across c": 2.44, "along c": 2.01}, "birefringence_at_long_wavelengths": 0.327, "birefringence_at_589_nm": 0.436, "abbe_number": null, "onset_of_direct_absorption_at_1_per_μm_eV": 2.96, "onset_above_band_gap_eV": 0.62, "onset_of_direct_absorption_at_10_per_μm_eV": 3.69, "direct_absorption_at_589_nm_per_μm": 0, "efficiency_of_an_ideal_solar_cell_0.5_μm_thick_by_direct_absorption_percent": 3.3}, "ground_state": {"method": "r²SCAN", "program": "dft", "energy_above_hull_meV_per_atom": 0, "magnetic_order": "antiferromagnetic"}, "notes_on_the_results": {"notes": ["Every transition is moved up by 2.39 eV, which makes the least direct gap 2.96 eV, as in HSE06. The band gap in HSE06 is 2.34 eV, and without phonons nothing is absorbed between the two.", "The transition across r²SCAN's least direct gap is forbidden or nearly so: its Kane energy 2|p|²/m is under 0.01 eV. The first transition at that point whose mean Kane energy is 1 eV or more lies 2.61 eV higher.", "Some polarisation reaches 1 per μm at 2.96 eV, and at 3.06 eV all of them do, a spread of 0.11 eV. By axis, it is first reached at 2.96 eV across c and 3.06 eV along c.", "Up to 10 eV, the mean ε₂, smoothed, has peaks of 11 at 3.8 eV, 4.3 at 5.9 eV and 3.4 at 6.9 eV.", "The mean index rises by 0.1183 from 656 to 486 nm, for an Abbe number of 11.0, which doesn't count, since the crystal absorbs at or near those wavelengths.", "Sunlight (AM1.5G) offers 8.3 mA/cm² above the band gap of 2.34 eV, of which a film 500 nm thick on a mirror, with no reflection at its front, absorbs 1.8. With only the radiative loss of a perfect absorber with that gap, a film's efficiency would be 3.3%. That counts only direct absorption. With so indirect a gap a real film also absorbs with a phonon's help, as silicon does, and could be far more efficient. That is as uncertain as the absorption near the edge.", "The shift exceeds the gap that it corrects, so the strength of the absorption near the edge is uncertain. Where that absorption is strong, the index is uncertain too, even at long wavelengths. In a magnet one shift for all transitions is crude, and those within an ion's own shell, which colour many such crystals, are missing.", "The remaining notes are on the crystal's structure and ground state.", "Without a U, the gap in r²SCAN of a compound with moments on an open d shell can be several times too narrow."]}, "run_times": {"this_property": ["HSE06 single point (24 atoms, 18 k-points, spin-polarised): 2.2 min on 16 vCPUs (AMD EPYC).", "r²SCAN single point with independent-particle optics, 2 runs (24 atoms, 100 k-points, spin-polarised): 14 s (1 k-point for the optics, 62 empty bands) and 13 min (105 empty bands) on 16 vCPUs (AMD EPYC).", "Together these used 4.2 vCPU-hours."]}}